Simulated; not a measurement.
{"material": "Fd-3m YIr₂(100) on Fm-3m Ir₂P(100)", "family": "joints between two conductors", "design": {"substrate": "Ir2P", "film": "YIr2", "fit": 1}, "method": "One abrupt interface between two stoichiometric slabs in vacuum, at 0 K, with the film strained to the substrate. Indices are on the axes of each space group's standard setting. Each crystal was relaxed beforehand in r²SCAN+rVV10 in VASP. The learned potential PET-MAD ranked its faces and endings, and with D3 chose the arrangement, and but for magnetic metals and some other magnets set the film's thinning and inner displacements and each slab's far face, which DFT holds as they are. r²SCAN+rVV10 in our DFT code (PAW, 480 eV, dipole correction) relaxed up to 6 Å on each side of the interface, and the same atoms of each slab alone, for up to three pairs of endings. The values are those of the pair with the highest work of separation less the cost of its two cuts, which is the potential's less what the bare slabs gain in DFT.", "check_against_measurements": {"summary": "The works were compared with published values for 30 pairs. The 6 pairs of solid elements, whose values rest on estimated surface energies, were 0.27 J/m² off (root mean square), but the 24 of a metal on a carbide, nitride or boride, mostly measured as liquid drops and then raised by 28% (the median by which the solid metals' calculated surface energies exceed their liquids' measured surface tensions), were 1.3 J/m² too high on average, and their differences hardly beat predicting none (1.15 against 1.26 J/m²). The work functions of 41 faces, nearly all of elements, were 0.31 eV off, and 0.11 eV too low on average. Works between other compounds, and the distance, are unchecked. About a fifth of the library was added after this comparison: most of its magnets, ordered alloys and semimetals, every crystal of over 24 atoms, and those with Pr, Nd or a noble gas.", "properties": {"work of separation": {"bar": "missed, with an error in a change of 1.18 J/m², against a bar of 0.45 and 1.44 for predicting no change", "least_change_taken_as_resolved": "1.45 J/m²"}, "contact potential": {"bar": "missed, with an error in a change of 0.41 eV, against a bar of 0.30 and 0.82 for predicting no change", "least_change_taken_as_resolved": "0.45 eV"}}}, "warnings": ["Nothing tests how far the two crystals would react in time, or whether this interface could be grown. Other faces, endings or oxygen contents can give very different values."], "caution": "Some of these results are doubtful; see the notes after them.", "substrate": {"formula": "Ir2P", "space_group": "Fm-3m", "lattice_lengths_A": [5.531, 5.531, 5.531], "face": "(100)", "cells_in_the_ending": 1, "outer_planes_before_relaxing": "Ir₂, P at 1.4 Å, Ir₂ at 2.8 Å", "on_the_relaxed_bare_face": "each element's outermost atom lies at a depth of 0.0 Å for Ir and 1.3 Å for P", "bare_work_function_eV": 5.19}, "film": {"formula": "YIr2", "space_group": "Fd-3m", "lattice_lengths_A": [7.514, 7.514, 7.514], "face": "(100)", "cells_in_the_ending": 1, "outer_planes_before_relaxing": "Y, Ir₂ at 0.9 Å, Y at 1.9 Å, Ir₂ at 2.8 Å", "on_the_relaxed_bare_face": "each element's outermost atom lies at a depth of 0.0 Å for Y and 0.9 Å for Ir", "note": "The lattice lengths are the unstrained crystal's, and the bare levels the strained film's.", "bare_work_function_eV": 3.17}, "fit": "1 cell of YIr₂(100) on 2 of Ir₂P(100), with [01-1] along [001], in 30.6 Å² and 51 atoms; the film is strained by +4.1% and +4.1% in the plane and −4.3% along its normal", "values": {"work_of_separation_J_per_m2": 4.54, "shortest_distance_across_A": 2.6, "contact_potential_eV": -2.01}, "standard_errors": {"contact_potential_eV": 0.78, "shortest_distance_across_A": 0.01}, "definitions": {"work_of_separation_J_per_m2": "The energy to part the interface into two relaxed slabs, with the film still strained.", "shortest_distance_across_A": "The shortest distance between an atom of the substrate and one of the film.", "contact_potential_eV": "The film's work function less the substrate's, on the bare faces that join.", "standard_errors": "Rough allowances for tied endings, a field in a slab, charge in r²SCAN's bands or a semimetal's gap on the k-mesh. They aren't statistical, and leave out the method's own error."}, "search": ["the learned potential PET-MAD, with D3's dispersion, relaxed 48 placings of 6 pairs of endings, and has a work of separation of 4.70 J/m² for this one", "Ir₂P ends, before relaxing and in one cell of its face, in Ir₂, P at 1.4 Å, Ir₂ at 2.8 Å", "YIr₂ ends, before relaxing and in one cell of its face, in Y, Ir₂ at 0.9 Å, Y at 1.9 Å, Ir₂ at 2.8 Å"], "other_endings": ["in the same DFT with YIr₂ ending in Ir₂, Y at 0.9 Å, Ir₂ at 1.9 Å, Y at 2.8 Å, which ranks 0.01 J/m² behind: contact potential −0.46 eV and work of separation 4.54 J/m², with a bare work function of 4.72 eV for YIr₂ and Ir–Ir nearest across (its joined cell's furthest atom, of Ir, moved 0.22 Å)", "in the same DFT with YIr₂ ending in Ir, Y at 0.9 Å, Ir₂ at 1.9 Å, Y at 2.8 Å (the cut goes through a plane of Ir₂, and leaves it partly filled, with Ir), which ranks 0.90 J/m² behind: contact potential −1.40 eV and work of separation 3.84 J/m², with a bare work function of 3.79 eV for YIr₂ and Ir–Ir nearest across (its joined cell's furthest atom, of Y, moved 0.34 Å)", "another pair of endings ties with the first, in this ranking or in the potential's alone, so its values could have come first"], "bonding": "shortest distance across 2.60 Å (Ir–Ir, the film's atom first); contacts within 1.17 times their covalent radii and 0.7 Å of both atoms' shortest: Ir–Ir 19.6 per nm² at 2.60–3.01 Å, Y–Ir 16.3 per nm² at 2.64–3.33 Å, Y–P 3.3 per nm² at 3.09 Å", "structure": {"cell_A": [[3.911, 3.911, 0.0], [-3.911, 3.911, 0.0], [0.0, 0.0, 38.4]], "symbols": "P Ir Ir P Ir Ir P Ir Ir P Ir Ir P Ir Ir P Ir Ir P Ir Ir P Ir Ir P Ir Ir P Ir Ir Ir Ir Y Ir Ir Y Ir Ir Y Ir Ir Y Ir Ir Y Ir Ir Y Ir Ir Y", "substrate_atoms": 30, "positions_from_the_learned_potential_A": [[-1.96, 5.86, 6.66], [0.0, 5.86, 7.91], [1.96, 3.91, 7.91], [0.0, 3.91, 9.29], [1.96, 3.91, 10.67], [0.0, 1.96, 10.67], [1.96, 1.96, 12.04], [-0.0, 1.96, 13.43], [1.96, 3.91, 13.43], [-0.01, 3.94, 14.77], [1.93, 3.81, 16.21], [-0.02, 5.81, 16.26], [1.79, 1.86, 17.69], [0.08, 0.24, 18.06], [1.55, 3.77, 19.12], [1.96, 5.86, 6.66], [0.0, 1.95, 7.91], [-1.95, 3.91, 7.91], [-3.91, 3.91, 9.29], [-1.95, 3.91, 10.67], [0.0, 5.87, 10.67], [-1.96, 1.96, 12.04], [0.0, 5.87, 13.43], [-1.96, 3.91, 13.43], [0.0, 7.8, 14.78], [-1.97, 3.88, 16.19], [-0.07, 1.95, 16.1], [1.92, 5.64, 17.59], [-0.2, 5.74, 19.14], [-1.32, 3.36, 18.98], [3.62, 3.88, 31.74], [1.84, 2.09, 31.73], [0.79, 4.95, 31.22], [-0.26, 2.08, 30.24], [-2.08, 3.9, 30.24], [2.74, 2.99, 29.28], [-0.17, 4.0, 28.41], [1.73, 5.9, 28.41], [0.78, 1.04, 27.53], [-0.2, 5.92, 26.58], [1.76, 3.97, 26.58], [-1.18, 2.99, 25.68], [3.72, 3.97, 24.79], [1.79, 2.03, 24.74], [0.79, 4.95, 23.9], [-0.25, 2.04, 23.04], [-2.15, 3.95, 22.99], [2.8, 3.04, 22.02], [-0.13, 4.06, 21.23], [1.77, 5.96, 21.1], [0.78, 1.24, 20.43]], "relaxed_positions_A": [[-1.96, 5.86, 6.66], [0.0, 5.86, 7.91], [1.96, 3.91, 7.91], [0.0, 3.91, 9.29], [1.96, 3.91, 10.67], [0.0, 1.96, 10.67], [1.96, 1.96, 12.04], [0.0, 1.96, 13.43], [1.96, 3.91, 13.43], [-0.0, 3.94, 14.8], [1.96, 3.8, 16.25], [0.03, 5.84, 16.28], [1.87, 1.89, 17.72], [0.04, 0.31, 18.09], [1.59, 3.7, 19.25], [1.96, 5.86, 6.66], [0.0, 1.95, 7.91], [-1.95, 3.91, 7.91], [-3.91, 3.91, 9.29], [-1.95, 3.91, 10.67], [0.0, 5.87, 10.67], [-1.96, 1.96, 12.04], [0.0, 5.87, 13.43], [-1.96, 3.91, 13.43], [0.01, 7.78, 14.78], [-1.96, 3.9, 16.26], [-0.04, 1.95, 16.07], [2.0, 5.68, 17.6], [-0.08, 5.72, 19.13], [-1.48, 3.46, 19.04], [3.58, 3.9, 31.82], [1.8, 2.12, 31.81], [0.74, 4.98, 31.3], [-0.3, 2.11, 30.32], [-2.12, 3.93, 30.32], [2.7, 3.02, 29.36], [-0.21, 4.02, 28.49], [1.69, 5.92, 28.49], [0.74, 1.06, 27.61], [-0.24, 5.95, 26.66], [1.72, 3.99, 26.66], [-1.22, 3.02, 25.76], [3.65, 3.97, 24.8], [1.78, 2.08, 24.77], [0.75, 4.95, 23.97], [-0.32, 2.08, 23.14], [-2.18, 3.99, 23.08], [2.75, 3.02, 22.04], [-0.25, 4.04, 21.25], [1.67, 5.97, 21.22], [0.62, 1.27, 20.48]], "largest_force_eV_per_A": 0.044}, "notes_on_the_results": {"warnings": ["The joined cell has rearranged, moving an atom of Ir in Ir₂P by 1.9 Å, and another search could end elsewhere."]}, "run_times": ["structure search with the learned potential PET-MAD and D3 (51 atoms): 134 s on 16 vCPUs (AMD EPYC).", "r²SCAN+rVV10 relaxation of a slab in our DFT code, 7 runs (21 to 51 atoms): 38 to 369 s each on 16 vCPUs (Intel Xeon).", "r²SCAN+rVV10 single point of a slab in our DFT code, 7 runs (21 to 51 atoms): 22 to 178 s each on 16 vCPUs (AMD EPYC, Intel Xeon)."]}